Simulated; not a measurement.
{"step": "NiCl* + H* → Ni* + HCl*", "face": "NiSi(111)", "about": "Part of a network of reactions for the thermal atomic layer deposition of NiSi on itself. The slab was cut from the crystal at rev-vdW-DF2's lattice (a = 5.156, b = 3.364, c = 5.600 Å), and is 8.2 Å thick, with its lowest 57% of atoms held and Ni and Si outermost. In rev-vdW-DF2 it had the lowest surface energy, by only 1 to 3%, of 39 endings of 9 low-index faces that aren't polar, each in its smallest cell, at chemical potentials midway between those of the film's equilibria with its two neighbouring solids. In rev-vdW-DF2's tests of this slab with Cl, CO and an adatom, a finer k-mesh than the energies' moved an energy of adsorption by up to 0.01 eV (0.8%), a wider cell (where the site was the same) by 0.009 eV (0.7%), and more held layers by 0.03 eV (2.3%), where the percentages are of those energies' mean size.", "method": "Plane-wave PAW DFT in our DFT code. rev-vdW-DF2 made the structures and vibrations, from starts that learned potentials proposed, and r²SCAN+rVV10, optB88-vdW and RPBE are single points on those structures. optB88-vdW is close kin to rev-vdW-DF2, so their agreement shows little, and RPBE has no dispersion, so it binds large fragments too weakly. A star marks what is adsorbed. Each fragment is alone in its cell on a clean face, where a film that grows is crowded and rough. Energies are electronic, with no zero-point energy unless they say so. The slab is Ni42Si48, with its lowest 51 atoms held, in a cell of 1.16 nm² by 25 Å, with a dipole correction. Its k-mesh is 2×2 shifted for structures and 3×3 shifted for energies, which are extrapolated from a Gaussian smearing of 0.2 eV. Each energy had a search for lower electronic states. rev-vdW-DF2's also tested for a magnet, and the other methods have spin only where it found one. Wavenumbers are with the slab held still, so by the reduced mass the stretch of a bond to one of its atoms is too low, by up to about half where that atom is much the lighter. Reactants and products are each at their lowest found, and apart, from runs that aren't among those timed here. Atoms count as bonded within 1.22 times the sum of their covalent radii plus 0.1 Å, and hollows of different stacking aren't told apart.", "search": "The learned potential PET-MAD began 18 scans and 40 guesses with the bonds half made, and refined the lowest, which it also tried at 24 other places. Another learned potential climbed from 32 copies of the lowest tops. DFT tried 4 of the lowest paths, and a lower one may exist. Moves between sites and conformers are taken to be faster than the step. One calculator jumped between all these structures, which is the likely cause of any warning on its trajectory's energy.", "known_errors": ["Against 15 barriers of small molecules on Ru, Rh, Ir and NiAl, derived from measurements (three are those of functionals that match molecular beams, one of them RPBE), the mean absolute error was 0.41 eV (46% of the mean size) in rev-vdW-DF2, 0.50 (55%) in r²SCAN+rVV10, 0.35 (39%) in optB88-vdW and 0.16 (18%) in RPBE. On average rev-vdW-DF2 put the 7 from the gas 0.56 eV (77%) too low, the 5 splittings on the surface 0.29 eV (31%) too low and the 3 recombinations 0.28 eV (22%) too high. In rev-vdW-DF2, 29 differences between them of over 0.2 eV (0.87 on average) were 58% off, and 86% had the right sign. So rev-vdW-DF2 missed our pass mark (0.2 eV and 25%, with differences under 50% off and 85% right in sign). RPBE met it. Trends between faces are barely tested. No measured case had a halogen, a precursor or a large ligand, or was on Mo or a silicide.", "In all 26 whole reactions that were checked against tabulated enthalpies (of metal halides, carbonyls and RuO₄), all four methods put the way from the gaseous precursor to the film too far uphill, by a mean 1.6 to 1.9 eV a molecule (47% to 57% of the mean size). Their spread doesn't show this error, and how it's shared among the steps is unknown.", "A random 162 steps were searched again on PET-MAD alone, about three times as hard and from another seed. In rev-vdW-DF2 its top was over 0.1 eV lower (about 14% of a typical barrier) in 24, and that much higher in 11. Only 10 of the lower ones were converged saddles that lead to the products, and those were at most 0.5 eV lower.", "As a test of the program alone, VASP made r²SCAN+rVV10 single points on the same structures for 1099 steps of smaller fragments without spin. Its barriers differed from our DFT code's by a mean 0.004 eV (0.6% of their mean size), and by at most 0.03."], "outcome": "The top is a saddle that was converged on DFT's forces, with a negative curvature along its mode. DFT relaxations from its two sides gave the structures before and after it. Those could stop at 0.05 eV/Å, so either may be a shelf and no true minimum.", "top_above_the_reactants_eV": {"r²SCAN+rVV10": 2.41, "optB88-vdW": 2.21, "RPBE": 2.14}, "reaction_energy_eV": {"rev-vdW-DF2": 1.72, "r²SCAN+rVV10": 1.99, "optB88-vdW": 1.73, "RPBE": 1.6, "range": "0.39 eV, 22% of their mean size (0.27 eV without RPBE)", "signs": "agree"}, "rates": {"about": "By transition-state theory, at kT/h over the highest in free energy of the top and the two sides, with no tunnelling, diffusion or count of equivalent paths. Where two fragments meet, a constant is per site, and is to be multiplied by both coverages. The adsorbate's atoms vibrate harmonically on a rigid slab, with imaginary modes and those under 50 cm⁻¹ raised to that, which understates the entropy of what is loosely bound.", "°C": [200, 300, 400], "forward": {"rev-vdW-DF2_zero_point_change_to_the_top_eV": -0.11, "rev-vdW-DF2_prefactor_over_the_top_at_300_°C_per_s": "2.1e+13", "log10_rate_constant_per_s": {"rev-vdW-DF2": [-8.6, -4.7, -2.0], "r²SCAN+rVV10": [-11.2, -6.9, -3.8], "optB88-vdW": [-9.1, -5.1, -2.3], "RPBE": [-8.4, -4.5, -1.8], "range": [2.8, 2.4, 2.0], "range_without_RPBE": [2.6, 2.2, 1.8]}}, "backward": {"rev-vdW-DF2_zero_point_change_to_the_top_eV": -0.09, "rev-vdW-DF2_prefactor_over_the_top_at_300_°C_per_s": "1.3e+12", "log10_rate_constant_per_s": {"rev-vdW-DF2": [8.4, 9.0, 9.5], "r²SCAN+rVV10": [8.6, 9.3, 9.7], "optB88-vdW": [8.0, 8.7, 9.2], "RPBE": [7.2, 8.1, 8.7], "range": [1.4, 1.2, 1.0], "range_without_RPBE": [0.6, 0.6, 0.5]}}}, "in_rev-vdW-DF2": {"apart": {"NiCl*": "Ni to 2 Ni and 3 Si; Cl to 1 Si", "H*": "H to 1 Si", "Ni*": "Ni to 3 Ni and 3 Si", "HCl*": "no bond to the slab"}, "along_the_path": {"before": {"eV_against_the_top_on_the_structures_mesh": -1.55, "parting_Ni1–Cl2_Å": 2.32, "forming_Cl2–H3_Å": 4.22, "bonded": "Ni to 2 Ni and 3 Si; Cl to 1 Si; H to 1 Ni and 1 Si"}, "top": {"eV_against_the_top_on_the_structures_mesh": 0.0, "parting_Ni1–Cl2_Å": 4.55, "forming_Cl2–H3_Å": 1.62, "bonded": "Ni to 3 Ni and 3 Si; Cl to 1 Ni; H to 1 Ni"}, "after": {"eV_against_the_top_on_the_structures_mesh": -0.44, "parting_Ni1–Cl2_Å": 6.89, "forming_Cl2–H3_Å": 1.32, "bonded": "Ni to 3 Ni and 3 Si"}}, "at_the_top": {"bonds_to_the_slab_Å": {"Ni1–Si(s)": [2.2, 2.24, 2.25], "Ni1–Ni(s)": [2.46, 2.62, 2.74], "Cl2–Ni(s)": [2.53], "H3–Ni(s)": [1.75]}, "own_bonds_Å": {"Cl2–H3": 1.62}, "bader_charge_e": -0.68, "bader_charges_e": {"Ni1": -0.3, "Cl2": -0.43, "H3": 0.06}, "work_function_eV": {"clean": 4.92, "with_it": 5.23}, "d_band_centre_of_the_bonded_atoms_when_clean_eV": -2.11, "largest_move_of_a_slab_atom_Å": 0.2, "wavenumbers_cm-1": "772i 46 81 156 208 215 228 482 952", "structure_Å": "Ni1 0.00 0.00 0.40; Cl2 3.04 -2.78 2.33; H3 3.74 -3.56 1.10; Ni(s) 0.79 -1.68 -1.61; Ni(s) 1.27 1.00 -1.46; Si(s) -0.77 1.86 -0.60; Si(s) -1.17 -1.77 -0.17; Ni(s) -2.54 0.20 -0.24; Si(s) 2.13 -0.62 0.08; Ni(s) 2.74 -2.91 -0.17"}}, "run_times": ["a search for a fragment's poses with the learned potential PET-MAD (92 atoms): 144 s on 16 vCPUs (AMD EPYC).", "a search for a step's saddles with the learned potential PET-MAD (93 atoms): 1,838 s on 16 vCPUs (AMD EPYC).", "rev-vdW-DF2 search for a saddle and its ends in our DFT code, with the learned potential PET-MAD choosing the steps, 2 runs (93 atoms): 774 to 2,846 s each on 16 vCPUs (AMD EPYC).", "rev-vdW-DF2 relaxation of a slab in our DFT code (90 atoms): 40 s on 16 vCPUs (AMD EPYC).", "rev-vdW-DF2 single point on a slab in our DFT code, with a search for lower electronic states, 3 runs (90 to 93 atoms): 27 to 396 s each on 16 vCPUs (AMD EPYC).", "r²SCAN+rVV10 single point on a slab in our DFT code, with a search for lower electronic states, 2 runs (90 to 93 atoms): 126 to 213 s each on 16 vCPUs (AMD EPYC).", "optB88-vdW single point on a slab in our DFT code, with a search for lower electronic states, 2 runs (90 to 93 atoms): 44 to 63 s each on 16 vCPUs (AMD EPYC).", "RPBE single point on a slab in our DFT code, with a search for lower electronic states, 2 runs (90 to 93 atoms): 29 to 56 s each on 16 vCPUs (AMD EPYC).", "searches for saddles and their ends with a learned potential, and not DFT (93 atoms): 27 s on one shared H100.", "rev-vdW-DF2 force constants of an adsorbate by finite differences in our DFT code (93 atoms): 227 s on 16 vCPUs (AMD EPYC)."]}